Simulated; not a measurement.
{"formula": "SrSbO2F", "space_group": "P2_1/m", "property": "relaxed structure and formation energy", "method": {"name": "r²SCAN", "program": "dft", "known_error": "On oxides and halides in our tests, it missed measured formation enthalpies by 0.07 eV per atom and volumes by 1% on average. Its competing phases and elements may have used one too. Put on one zero, their energies agreed within 0.13 meV per atom in nine of ten, but about one magnetic run in fifty ended in another state."}, "notes": ["A learned potential took the relaxation's first steps, and DFT finished it. No distortion of lower symmetry was looked for, except any that an order of spins or orbitals brings, so the crystal may be unstable against one.", "The values with spin–orbit coupling rest on a further run, with no atom moved. All the others leave it out.", "The hull is built from a list of measured and predicted phases of these elements, in the same method. Most of those were relaxed by a learned potential and then loosely by DFT, which in a few left the potential's cell as it was.", "A label such as O1 counts that element's sites, in the structure's order.", "Our list of phases has no other structure of this formula, so none was compared.", "The gap in r²SCAN is typically 20 to 30% too narrow, by our tests."], "values": {"formation_energy_eV_per_atom": -2.624, "energy_above_hull_meV_per_atom": 59, "cohesive_energy_eV_per_atom": 4.8, "band_gap_eV": 3.33, "gap_is_direct": false, "least_direct_gap_eV": 3.45, "density_g_per_cm3": 4.58, "volume_Å3_per_atom": 18.89, "magnetic_order": "none", "formation_energy_with_spin_orbit_eV_per_atom": -2.618, "band_gap_with_spin_orbit_eV": 3.32, "least_direct_gap_with_spin_orbit_eV": 3.45, "dimensions_of_bonding": 3, "is_polar": false, "nearest_neighbours_Å": {"Sb–O": 1.92, "Sr–F": 2.42}, "neighbours": {"Sr": "3 F (1 at 2.42 and 2 at 2.50 Å) and 4 O (1 at 2.52, 2 at 2.53 and 1 at 2.92 Å)", "Sb": "4 O (1 at 1.92, 1 at 2.06 and 2 at 2.17 Å) [SbO₄, all to one side, with angles of 72, 86, 108 and 138°]", "O1": "1 Sb at 1.92 Å and 3 Sr (1 at 2.52 and 2 at 2.53 Å)", "O2": "3 Sb (1 at 2.06 and 2 at 2.17 Å) and 1 Sr at 2.92 Å", "F": "3 Sr (1 at 2.42 and 2 at 2.50 Å)"}, "shortest_distances_of_other_pairs_Å": {"Sb–Sb": 3.44, "Sr–Sr": 3.79, "Sr–Sb": 3.8}, "lowest_mixture_of_other_formulas": [{"formula": "SrSb2O4", "space_group": "C2/m", "share_of_atoms": 0.7, "formation_energy_eV_per_atom": -2.017, "structure_is_by_analogy": true}, {"formula": "SrF2", "space_group": "Fm-3m", "share_of_atoms": 0.3, "formation_energy_eV_per_atom": -4.24, "structure_is_from": "the Materials Project"}], "energy_above_that_mixture_meV_per_atom": 59}, "structure": {"cell": {"a": 6.42, "b": 4.056, "c": 7.772, "beta": 111.01}, "sites": [["Sr", "2e", 0.225, 0.25, 0.4557], ["Sb", "2e", 0.1766, 0.25, 0.9367], ["O", "2e", 0.0152, 0.25, 0.6752], ["O", "2e", 0.9462, 0.25, 0.0657], ["F", "2e", 0.5643, 0.25, 0.3882]], "relaxed_in": "r²SCAN", "before_relaxation": {"source": "a calculated one from the Alexandria database", "space_group": "P2_1/m", "cell": {"a": 6.543, "b": 4.094, "c": 7.918, "beta": 113.41}, "sites": [["Sr", "2e", 0.2263, 0.25, 0.4625], ["Sb", "2e", 0.1771, 0.25, 0.9417], ["O", "2e", 0.0174, 0.25, 0.6743], ["O", "2e", 0.9471, 0.25, 0.0647], ["F", "2e", 0.5505, 0.25, 0.383]]}}, "notes_on_the_results": {"notes": ["Through its 4 O and 3 F, Sr shares edges with 6 Sr and 2 Sb, and corners with 2 Sb. Through its 4 O, Sb shares edges with 2 Sr and 2 Sb, and corners with 2 Sr and 2 Sb (Sb–O–Sb 138°).", "The formation energy is relative to fcc Sr (ferromagnetic in r²SCAN, unlike the real metal; the moments lower that metal by about 8 meV per Sr atom), rhombohedral Sb, O₂ molecules and F₂ molecules.", "No moments survive from a start with parallel spins.", "The band gap is indirect, from the zone-boundary point k = (0, 0, 0.5) to a point near k = (0.5, 0.39, −0.46). The least direct gap lies at the zone-boundary point k = (0, 0, 0.5). Here k is in the reciprocal axes of the conventional cell."]}, "run_times": {"relaxation_and_ground_state": ["The learned potential PET-MAD, first guess at the structure, which DFT may not use (10 atoms): 13 s on 4 vCPUs (AMD EPYC).", "r²SCAN single point, 3 runs (10 atoms): from 6 s (36 k-points) to 16 s (200 k-points) on 4 vCPUs (AMD EPYC), summing to 33 s.", "r²SCAN relaxation (10 atoms, 50 k-points, 6 steps): 15 s on 4 vCPUs (AMD EPYC).", "r²SCAN single point with band energies (10 atoms, 50 k-points, bands at 122 k-points): 11 s on 16 vCPUs (AMD EPYC).", "r²SCAN single point with band energies, 2 runs (10 atoms, 50 k-points): 9 s (bands at 26 k-points) and 11 s (bands at 55 k-points) on 4 vCPUs (AMD EPYC).", "r²SCAN+SOC single point with band energies (10 atoms, 36 k-points, bands at 12 k-points): 8 s on 16 vCPUs (AMD EPYC).", "Together these used 10 vCPU-minutes."]}}